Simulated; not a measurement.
{"formula": "RbHIBr", "space_group": "Pm", "property": "refractive index and optical absorption", "method": {"name": "r²SCAN+rVV10 by independent particles, moved to HSE06's gap, without excitons, local fields, phonons or spin–orbit coupling", "program": "dft", "known_error": "In our tests on 54 crystals with direct gaps over 1.2 eV, it missed the refractive index measured below the gap by 3% on average, while Abbe numbers were about a quarter too high, and absorption near the edge was often only half the measured."}, "notes": ["If p, d or f levels of I form a band edge, spin–orbit coupling mixes them, which can brighten a weak or forbidden transition, though not one that parity forbids, and can shrink the spread between polarisations.", "The onsets rest on HSE06's gap, which is too narrow in such halides, and leave out excitons, which lower a real edge and so take back part of that error. In our tests on five, that gap lay from 1.5 eV under the measured edge of absorption to 0.3 above it.", "The remaining notes are on the crystal's structure and ground state.", "The gap of a halide in r²SCAN+rVV10 is typically 25 to 35% too narrow, by our tests.", "With spin–orbit coupling a gap in r²SCAN+rVV10 is usually too narrow, so it needn't be nearer the real one than the gap without."], "caution": "Some of these results are doubtful; see the notes after them.", "structure": {"cell": {"a": 5.882, "b": 4.611, "c": 5.454, "beta": 98.37}, "sites": [["Rb", "1a", 0, 0, 0], ["H", "1b", 0.2535, 0.5, 0.6907], ["I", "1b", 0.5024, 0.5, 0.9848], ["Br", "1b", 0.0151, 0.5, 0.4977]], "relaxed_in": "r²SCAN+rVV10", "starting_structure": "a calculated one from the Alexandria database"}, "values": {"refractive_index_at_long_wavelengths": 1.74, "electronic_permittivity": 3.04, "refractive_index_at_589_nm": 1.79, "refractive_index_at_589_nm_by_polarisation": {"at 37° from c": 1.64, "along b": 1.65, "at 45° from a": 2.06}, "birefringence_at_long_wavelengths": 0.367, "birefringence_at_589_nm": 0.422, "abbe_number": 23, "onset_of_direct_absorption_at_1_per_μm_eV": 5.04, "onset_above_band_gap_eV": 0.2, "onset_of_direct_absorption_at_10_per_μm_eV": 5.17, "direct_absorption_at_589_nm_per_μm": 0, "efficiency_of_an_ideal_solar_cell_0.5_μm_thick_by_direct_absorption_percent": 0.0}, "ground_state": {"method": "r²SCAN+rVV10", "program": "dft", "energy_above_hull_meV_per_atom": 56, "magnetic_order": "none"}, "notes_on_the_results": {"notes": ["Every transition is moved up by 0.56 eV, which makes the least direct gap 4.91 eV, as in HSE06. The band gap in HSE06 is 4.84 eV, and without phonons nothing is absorbed between the two.", "The transition across r²SCAN+rVV10's least direct gap, at Γ, is weak: its Kane energy 2|p|²/m is 0.43 eV, as a mean over polarisations. The first transition at that point whose mean Kane energy is 1 eV or more lies 0.12 eV higher.", "Some polarisation reaches 1 per μm at 5.03 eV, and at 5.33 eV all of them do, a spread of 0.31 eV. The first polarisation lies at 49° from c and the last at 38° from c, 87° apart.", "Up to 12 eV, the mean ε₂, smoothed by 0.1 eV, has peaks of 5.8 at 5.4 eV and 4.3 at 8.0 eV.", "Spin–orbit coupling, which is left out, narrows the least direct gap by 0.25 eV, and may move the onsets by as much."]}, "run_times": {"this_property": ["HSE06 single point with band energies (4 atoms, 36 k-points, bands at 6 k-points): 7 s on 16 vCPUs (Intel Xeon).", "r²SCAN+rVV10 single point with independent-particle optics (4 atoms, 120 k-points, 60-point k-mesh for the optics, 43 bands, k·p interpolation between the k-points): 29 s on 4 vCPUs (Intel Xeon).", "r²SCAN+rVV10 single point with independent-particle optics (4 atoms, 120 k-points, 1 k-point for the optics, 13 empty bands): 23 s on 4 vCPUs (Intel Xeon).", "Together these used 5.3 vCPU-minutes."]}}